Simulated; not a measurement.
{"title": "Zn(C₂H₅)₂(g) → ZnC₂H₅* + C₂H₅*, at two bonded surface atoms (bare Al and bare N) on AlN(10-10)", "sort": "dissociative adsorption", "process": "epitaxy on AlN from the vapour, or its doping, pretreatment or contamination", "equation": "Zn(C₂H₅)₂(g) → ZnC₂H₅* + C₂H₅*", "surface": "AlN(10-10): the unreconstructed m-plane. It is clean. The site is two bonded surface atoms (Al and N), which are bare. In the equation, * marks a group on the surface.", "molecules": ["diethylzinc"], "series": [{"series": "dissociative adsorption, as the reaction changes (crystal: AlN; face: (10-10); cover of the other sites: none; at two bonded surface atoms (bare Al and bare N))", "what_changes": "the reaction", "here": "Zn(C₂H₅)₂(g) → ZnC₂H₅* + C₂H₅*"}, {"series": "dissociative adsorption, as the crystal changes (reaction: Zn(C₂H₅)₂(g) → ZnC₂H₅* + C₂H₅*; face: (10-10); cover of the other sites: none; site: two bonded surface atoms)", "what_changes": "the crystal", "here": "AlN, at two bonded surface atoms (bare Al and bare N)"}, {"series": "dissociative adsorption, as the face changes (reaction: Zn(C₂H₅)₂(g) → ZnC₂H₅* + C₂H₅*; crystal: AlN; cover of the other sites: none)", "what_changes": "the face", "here": "(10-10), at two bonded surface atoms (bare Al and bare N)"}, {"series": "dissociative adsorption, as the site changes (reaction: Zn(C₂H₅)₂(g) → ZnC₂H₅* + C₂H₅*; crystal: AlN; face: (10-10); cover of the other sites: none)", "what_changes": "the site", "here": "at two bonded surface atoms (bare Al and bare N)"}], "method": {"slab": "The slab has 6 atomic layers, and was built at the bulk's r²SCAN+rVV10 lattice constants. Its lowest two layers are held, as is the underside's ending of H. The top's reconstruction and cover were chosen, and weren't tested against others. For this record DFT relaxed all but the 48 held atoms of the slab's 112 (Al₄₈N₄₈H₁₆), in a periodic cell of 12.42 by 9.95 Å at 90° (1.23 nm²) that is 27.5 Å high. Any DFT that went into making the slab beforehand, as for its lattice constants, was done in our DFT code, another plane-wave PAW code.", "dft": "Plane-wave PAW DFT in VASP 6.6.1, with a cutoff of 500 eV, a 2×2 mesh of k-points shifted from Γ by 0.5 and 0.5 of a step, Gaussian smearing of 0.02 eV and a dipole correction. Each gas is one molecule in a box, at the same cutoff. The PAW datasets are VASP's Al, C_GW_new, H_GW, N_GW_new and Zn_GW, whose projectors are applied in real space on slabs. Structures were converged on r²SCAN+rVV10's own forces, to 0.03 eV/Å unless a doubt says otherwise, by our optimiser, in which a learned potential only chooses the next point. Each energy is then a single point from a fresh start, with its total moment held at a whole number. Where a closed shell on a slab had orbitals that polarise easily, or a narrow gap, a start with opposed moments was tried too, and a triplet if that won, if the gap was narrow or, in r²SCAN+rVV10, if one atom had filled and empty levels close together. A molecule with a small gap was tried at other total moments. Other methods began from r²SCAN+rVV10's moments, and on a slab kept an open shell's total. The lowest state is given, and that search can miss a lower one. The values in HSE06-D3(BJ), rev-vdW-DF2 and RPBE are such single points on r²SCAN+rVV10's structures, and not those methods' own minima or saddles. RPBE has no dispersion term, so can put a state that dispersion binds, as it does a large adsorbed molecule, far too high. Short launches in RPBE start each run, seed its spins, and print the charges of r²SCAN+rVV10's orbitals, which they then hold still. Their energies and forces, of which VASP can warn, aren't used.", "search": "Paths were searched with the potential PET-MAD (PET-MAD-S 1.6, learned from r²SCAN without spin), with D3(BJ) added. From 2 choices of reacting atoms it relaxed 80 poses with the bonds half made, tried to climb from 16 of them to saddles, and drove the bonds from 10 other starts, and found 7 paths, repeats included. The choices were of these sorts: ZnC₂H₅ goes to the Al atom and C₂H₅ to the N atom; ZnC₂H₅ goes to the N atom and C₂H₅ to the Al atom. One of the lowest paths was then tried in DFT. A lower path, or another reaction altogether, may exist. Any barrier between the gas and the path's start wasn't searched for in DFT."}, "known_errors": ["This sort of step missed our check against measurements. Against 3 measured activation energies of hydrides' and HCl's sticking on Si(001) and Ge(001), with zero-point terms added and the lowest of our mechanisms for each, r²SCAN+rVV10 was off by 0.33 eV on average (98% of their mean size), and too low in each. On the same structures the error was 0.26 eV (77%) in HSE06-D3(BJ), 0.21 eV (62%) in rev-vdW-DF2, 0.19 eV (57%) in RPBE. An apparent activation energy of sticking is only a rough measure of the saddle's energy from the gas. These checks, and any counts of repeated searches, are from calculations in our DFT code, another code. On our DFT code's structures for 81 cases, VASP's barriers and energies differed from that code's by a mean 0.016 eV in r²SCAN+rVV10 (1.4% of their mean size), by 0.009 eV or less in HSE06-D3(BJ) and RPBE (under 1%), and by 0.031 eV in rev-vdW-DF2 (3%). In the 38 quickest of 64 cases that were repeated whole, r²SCAN+rVV10's values differed by a median 0.013 eV (1%). But three of those searches ended with another path or site, and had values up to fourfold, or 1.5 eV, apart.", "In 94 random steps of this kind, a second search with two to four times the tries found a path more than 0.1 eV lower, or one with no barrier, in 6, where barriers averaged 1.0 eV. Six slower ones hadn't ended, and neither search can find a mechanism that wasn't among its routes.", "In our DFT code, a finer k-mesh moved barriers and reaction energies by under 0.01 eV on average (under 1%), and by 0.17 eV at most.", "Energies are electronic ones, extrapolated to no smearing, with no zero-point, thermal or entropy terms and no spin–orbit coupling. They hold for this slab and coverage, and the slab's size wasn't varied for this case."], "reacting_bonds": {"site_and_mechanism": "ZnC₂H₅ goes to the N atom and C₂H₅ to the Al atom", "bonds_to_form": ["Zn113–N6", "C114–Al2"], "bonds_to_break": ["Zn113–C114"]}, "outcome": "No barrier was found along this path. DFT followed it downhill to the reacted state. It starts 0.49 eV below the reactants apart, with the gas's nearest atom 3.4 Å from one of the surface's.", "values": [{"quantity": "barrier from the path's start to its end", "definition": "No saddle was found, in r²SCAN+rVV10. The other methods didn't test that.", "eV": {"r²SCAN+rVV10": 0.0}}, {"quantity": "reaction energy", "definition": "The energy of the path's end less that of the reactants apart. It's negative where the step releases energy. The product is the minimum in which this path ends, and may not be the lowest.", "eV": {"r²SCAN+rVV10": -2.76, "HSE06-D3(BJ)": -2.91, "rev-vdW-DF2": -2.48, "RPBE": -1.4}, "agreement": "The slab's 3 methods with dispersion agree on the sign, and span 0.43 eV, or 16% of r²SCAN+rVV10's value. RPBE, without dispersion, has the same sign as r²SCAN+rVV10."}, {"quantity": "reaction energy to the lowest product found", "definition": "The same equation's energy, to the lowest product of a separate search over sites and conformers, which a learned potential proposed and DFT relaxed. No path to that product was calculated. This case's series take this value. Its route or site, before it relaxed: ZnC₂H₅ goes to the N atom and C₂H₅ to the Al atom. In it Al2 is bonded to N23, N22, N6 and C114; N6 is bonded to Al26, Zn113, Al27 and Al2; Zn113 is bonded to N6 and C121; C114 is bonded to H120, H119, C115 and Al2. It's the lower of the two in r²SCAN+rVV10, but in RPBE the product of the plain reaction energy lies lower.", "eV": {"r²SCAN+rVV10": -2.89, "HSE06-D3(BJ)": -3.07, "rev-vdW-DF2": -2.57, "RPBE": -1.23}, "agreement": "The slab's 3 methods with dispersion agree on the sign, and span 0.50 eV, or 17% of r²SCAN+rVV10's value. RPBE, without dispersion, has the same sign as r²SCAN+rVV10."}], "notes": ["HSE06-D3(BJ)'s exact exchange is on VASP's coarser grid (PRECFOCK = Fast). "], "states": {"about": "All of these are r²SCAN+rVV10's, unless a key names another method. An atom's number is its place in the cell, and a bonded neighbour is any atom within about 1.3 times the sum of the covalent radii, which at a saddle can be a mere contact. Energies count from the surface before the step, with any arriving gas far away. A slab's gap and edges are those of the whole thin slab at its k-points, surface states and underside included, so they aren't the material's own. Those points omit Γ, so they can overstate even the slab's gap, and serve only to compare states. Where a molecule has no bound empty level, its LUMO is a state of its box. The dipole is the whole cell's, and is positive where its positive end is on top. Bader's charges are from VASP's smooth valence density, in basins that critic2 found, and in tests lay up to 0.23 e from those of our DFT code (about 6% of Si's, and 10% of H's). ", "in_order": [{"state": "the surface before the step", "is": "a minimum", "bonded_neighbours_Å": {"Al2": "N6 1.76, N22 1.84, N23 1.84", "N6": "Al2 1.76, Al26 1.83, Al27 1.83"}, "bader_charges_e": {"Al2": 2.33, "N6": -2.32}, "gap_eV": {"r²SCAN+rVV10": 3.42, "HSE06-D3(BJ)": 4.16}, "band_edges_from_the_vacuum_eV": {"r²SCAN+rVV10": {"highest_filled": -5.84, "lowest_empty": -2.41}, "HSE06-D3(BJ)": {"highest_filled": -6.32, "lowest_empty": -2.16}}, "dipole_e_Å": 0.96}, {"state": "the arriving gas", "is": "a molecule of ZnC₄H₁₀", "lengths_Å": {"Zn113–C114": 1.93}, "bonded_neighbours_Å": {"Zn113": "C114 1.93, C121 1.93", "C114": "H119 1.10, H120 1.10, C115 1.53, Zn113 1.93"}, "bader_charges_e": {"Zn113": 0.75, "C114": -0.28}, "homo_lumo_gap_eV": {"r²SCAN+rVV10": 5.1, "HSE06-D3(BJ)": 5.47}}, {"state": "the path's start", "is": "no minimum, but the point from which DFT's free relaxation began, as the potential's search placed it", "energy_eV": -0.49, "lengths_Å": {"Zn113–N6": 3.41, "C114–Al2": 3.67, "Zn113–C114": 1.95}}, {"state": "the path's end", "is": "a minimum", "energy_eV": -2.76, "lengths_Å": {"Zn113–N6": 1.86, "C114–Al2": 2.0, "Zn113–C114": 2.9}, "bonded_neighbours_Å": {"Al2": "N23 1.90, N22 1.90, N6 1.91, C114 2.00", "N6": "Zn113 1.86, Al26 1.86, Al27 1.86, Al2 1.91", "Zn113": "N6 1.86, C121 1.92", "C114": "H120 1.10, H119 1.11, C115 1.54, Al2 2.00"}, "bader_charges_e": {"Al2": 2.38, "N6": -2.15, "Zn113": 0.84, "C114": -0.6, "sum over the atoms from the gas": -0.24}, "gap_eV": {"r²SCAN+rVV10": 3.19, "HSE06-D3(BJ)": 3.97}, "dipole_e_Å": 1.08}]}, "structures": {"about": "Positions in Å of the reacting groups and the atoms that hold them, with the vacuum along +z. The slab is periodic in its plane, so two bonded atoms may be printed a cell apart. The minima and saddles are r²SCAN+rVV10's.", "the path's start": "Al2 4.65 2.57 13.56; N6 4.66 4.33 13.77; N22 3.11 1.85 12.88; N23 6.20 1.85 12.89; Al26 3.11 4.92 12.97; Al27 6.20 4.92 12.97; Zn113 4.59 3.84 17.14; C114 4.25 1.92 17.15; C115 4.02 1.44 18.59; H116 3.82 0.36 18.64; H117 4.88 1.63 19.24; H118 3.16 1.94 19.06; H119 3.37 1.66 16.54; H120 5.08 1.36 16.71; C121 4.97 5.68 17.62; C122 5.29 5.85 19.11; H123 5.51 6.89 19.37; H124 4.45 5.54 19.74; H125 6.15 5.25 19.42; H126 5.82 6.03 17.01; H127 4.12 6.31 17.34", "the path's end": "Al2 4.67 2.44 13.83; N6 4.66 4.35 13.71; N22 3.12 1.87 12.89; N23 6.20 1.87 12.86; Al26 3.08 4.92 12.90; Al27 6.23 4.91 12.89; Zn113 4.65 4.86 15.50; C114 4.90 1.98 15.76; C115 6.40 1.93 16.13; H116 6.59 1.66 17.17; H117 6.92 1.16 15.54; H118 6.90 2.90 15.98; H119 4.39 2.65 16.48; H120 4.46 0.99 15.94; C121 4.64 5.66 17.24; C122 5.66 5.05 18.20; H123 5.61 5.52 19.19; H124 5.49 3.97 18.35; H125 6.68 5.16 17.84; H126 4.81 6.74 17.15; H127 3.62 5.55 17.64"}, "run_times": ["relaxations with the learned potential PET-MAD and D3(BJ) (112 atoms): 27 s on 8 vCPUs (Intel Xeon).", "search for the step's paths with the learned potential PET-MAD and D3(BJ) (127 atoms): 2,510 s on 16 vCPUs (Intel Xeon).", "r²SCAN+rVV10 relaxation in VASP, with the learned potential PET-MAD choosing the steps, 4 runs (112 to 127 atoms): 762 to 1,666 s each on 32 vCPUs (AMD EPYC, Intel Xeon).", "r²SCAN+rVV10 single point in VASP, after a rough start in RPBE, 6 runs (112 to 127 atoms): 437 to 601 s each on 32 vCPUs (AMD EPYC, Intel Xeon).", "r²SCAN+rVV10 relaxation of a molecule in VASP, with the learned potential PET-MAD choosing the steps, 2 runs (15 atoms): 223 to 4,083 s each on 8 vCPUs (AMD EPYC).", "r²SCAN+rVV10 single point of a molecule in VASP, after a rough start in RPBE (15 atoms): 162 s on 8 vCPUs (AMD EPYC).", "r²SCAN+rVV10 search for saddles and their ends in VASP, with the learned potential PET-MAD choosing the steps (127 atoms): 4,126 s on 32 vCPUs (Intel Xeon).", "rev-vdW-DF2 single point of a molecule in VASP, after a rough start in RPBE (15 atoms): 94 s on 8 vCPUs (AMD EPYC).", "RPBE single point of a molecule in VASP, after a rough start in RPBE (15 atoms): 50 s on 8 vCPUs (Intel Xeon).", "HSE06-D3(BJ) single point of a molecule in VASP, after a rough start in RPBE (15 atoms): 84 s on 8 vCPUs (AMD EPYC).", "rev-vdW-DF2 single point in VASP, after a rough start in RPBE, 3 runs (112 to 127 atoms): 389 to 548 s each on 16 vCPUs (AMD EPYC).", "RPBE single point in VASP, after a rough start in RPBE, 3 runs (112 to 127 atoms): 268 to 346 s each on 16 vCPUs (AMD EPYC, Intel Xeon).", "HSE06-D3(BJ) single point in VASP, after a rough start in RPBE, 3 runs (112 to 127 atoms): 1,463 to 4,075 s each on 32 vCPUs (AMD EPYC, Intel Xeon).", "r²SCAN+rVV10 force constants by finite differences in VASP, 2 runs (112 to 127 atoms): 4,596 to 16,674 s each on 32 vCPUs (AMD EPYC).", "r²SCAN+rVV10 force constants by finite differences in VASP (15 atoms): 4,664 s on 8 vCPUs (AMD EPYC).", "search for the lowest product with the learned potential PET-MAD and D3(BJ) (127 atoms): 428 s on 16 vCPUs (Intel Xeon)."]}